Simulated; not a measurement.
{"formula": "SrRhZn4", "space_group": "Pmma", "property": "optical response and colour of a metal", "method": {"name": "r²SCAN", "program": "dft", "known_error": "In our tests on 21 metals, its reflectance near 633 nm missed the measured one by 4 percentage points in the median, but by 19 to 28 in copper, TiN and AuAl₂, and in an earlier test by 38 in VN."}, "notes": ["The spectrum is that of independent particles, without local fields or spin–orbit coupling. The free electrons' damping isn't calculated, but taken as 0.1 eV. The transitions between bands are smeared by 0.1 eV, and their lifetimes, which would smooth peaks and dips, are left out.", "A reflectance is a flat surface's at normal incidence, and the colour is that of its mirror reflection in daylight. They and ε are means over polarisations. The film is free-standing and has that mean ε, and the sunlight is AM1.5G. The sphere is far smaller than the wavelength, and a value for a range is a mean over photon energy.", "The lowest plasmon is taken as the first energy at which ε₁ rises through zero with an ε₂ under 2, or under 5 if that zero is sharp. The strongest peak of energy loss can lie far higher. Over 8 eV ε₁ often grazes zero, so the plasmon can be many eV wide, and another zero could have counted. Its energy hasn't been tested against measurement."], "structure": {"cell": {"a": 7.839, "b": 4.018, "c": 7.349}, "sites": [["Sr", "2e", 0.25, 0, 0.4003], ["Rh", "2e", 0.25, 0, 0.803], ["Zn", "2a", 0, 0, 0], ["Zn", "2f", 0.25, 0.5, 0.0461], ["Zn", "4j", 0.0574, 0.5, 0.7411]], "relaxed_in": "r²SCAN", "starting_structure": "a guess, made by putting other elements into a known structure and scaling its cell"}, "values": {"unscreened_plasma_energy_of_free_electrons_eV": 3.88, "least_unscreened_plasma_energy_over_polarisations_eV": 2.6, "polarisation_of_plasmon_and_onset": "along b", "lowest_plasmon_eV": 11.21, "interband_onset_eV": null, "reflectance_percent": {"450 nm": 49, "550 nm": 62, "633 nm": 65, "650 nm": 65}, "permittivity_at_633_nm": {"ε1": -10, "ε2": 14}, "interband_ε2": {"0.5 eV": 105, "0.75 eV": 64, "1 eV": 38, "1.25 eV": 33, "1.5 eV": 23, "2 eV": 13, "3 eV": 8.9, "5 eV": 4.9}, "plasmonic_quality_−ε1/ε2_at_633_nm": 0.71, "colour_CIELAB": {"L*": 82, "a*": 0, "b*": 10, "C*": 10}, "sunlight_absorbed_by_an_opaque_piece_percent": 35, "daylight_through_a_10_nm_film_percent": 35, "width_of_hyperbolic_range_eV": 0.0, "absorption_of_a_small_sphere_in_water_um2_per_um3": {"400 to 700 nm": 24, "700 to 1350 nm": 4.8}, "mean_interband_ε2_from_800_to_2500_nm": 49}, "ground_state": {"method": "r²SCAN", "program": "dft", "energy_above_hull_meV_per_atom": 50, "magnetic_order": "none"}, "notes_on_the_results": {"notes": ["The free electrons' plasma energy is 3.88 eV (3.9 along a, 4.8 along b and 2.6 along c). The plasmon is given for light polarised along b, where the crystal conducts best. That polarisation's ε₁ first rises through zero at 6.89 eV, but with an ε₂ of 2.7 that is too damped to count as a plasmon. With such a loss a zero counts only if its width is under a fifth of its energy, and this one's width is 3.13 eV. The lowest zero that is sharp, or has little loss, is the plasmon at 11.21 eV.", "Up to 8 eV, the mean ε₂ of the transitions between bands has local peaks of 107 at 0.5 eV and 10 at 2.8 eV. For light polarised along b, the ε₂ of the transitions between bands is already over 1 at 0.3 eV, the lowest energy that is looked at, so no onset is given. A clear window, in which it stays under 1 just above the plasmon, is looked for only where the plasmon lies under 5 eV.", "At 633 nm, by axis, ε is −7.9 + 11i along a, −17 + 15i along b and −4.7 + 15i along c. Depending on the polarisation, it reflects 62% along a, 75% along b and 56% along c, a contrast of 19 points.", "The absorption of a small sphere of it in water has no strong, clear peak between 0.5 and 5 eV, but rises to 91 μm² per μm³ by 5 eV. The sphere's plasmon needs ε₁ near −3.5 and a small ε₂.", "From 2.47 eV to 2.78 eV, ε₁ is negative for one polarisation and positive for another, and that is the widest of several such stretches. But to count as hyperbolic it has to be larger in size than ε₂ in both, and no such range is 0.05 eV wide. Within that stretch it comes nearest at 2.64 eV, where ε is 1.8 + 11i along a, −6.7 + 5.4i along b and −1.4 + 8.5i along c."]}, "run_times": {"this_property": ["r²SCAN single point with independent-particle optics (12 atoms, 270 k-points, 135-point k-mesh for the optics, 164 bands, k·p interpolation between the k-points): 2.4 min on 4 vCPUs (AMD EPYC)."]}}